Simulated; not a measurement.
{"material": "LaPt₅ on InAlAs₂(001)", "family": "metallic compounds on III–V and II–VI semiconductors", "design": {"semiconductor": "InAlAs2", "face": "(001)", "contact": "LaPt5"}, "name": "LaPt₅ on InAlAs₂(001)", "semiconductor": "InAlAs2", "semiconductor_face": "(001)", "contact": "LaPt5", "contact_structure": "relaxed from COD 1523073", "contact_space_group": "P6/mmm", "spin": "none, so any magnetic order is left out", "terminating_element": null, "segregated_element": null, "method": "Periodic cells of alternating semiconductor and contact, each with two interfaces and its own orientation of the contact, which takes the strain. The learned potential PET-MAD chose each cell's endings and arrangement. Our DFT code then relaxed all but the semiconductor's middle in r²SCAN (PAW, 480 eV). A barrier joins r²SCAN's Fermi level to the bulk's HSE06 band edges through the electrostatic potential in that middle, with spin–orbit coupling in the valence edge. It and the interface energy are means of the cell's two interfaces. The interface energy is against the bulk semiconductor and the strained contact, whose strain energy is the learned potential's, at the chemical potentials given, which are in the middle of any range that is left free, and against the pure element for any added atoms. That with no reservoir has each cell at the potentials that favour it least, of those that the two crystals allow with the difference between the two mixed elements held as given. A relaxation has settled once its forces are under 0.12 eV/Å and the next step promises under 0.03 eV, or once they are under 0.35 eV/Å and two steps have gained under 0.03 eV.", "check_against_measurements": {"summary": "This method failed its comparison with measurements on such contacts. Against 47 published barriers of cleanly laid contacts on III–V crystals, nearly all pure metals and two on an antimony-covered face, it was 0.30 eV off (root mean square), and 0.19 eV too low on average. The difference between two contacts on one crystal was 0.22 eV off, which is worse than the 0.17 eV of predicting none, though the difference between two semiconductors under one metal did beat that. These compounds, the ordered alloys and interface energies are unchecked. So these values are this method's, and aren't known to be a real contact's.", "properties": {}}, "notes": ["arsenic's chemical potential is against its layers as r²SCAN relaxed them, which lie much further apart than in grey arsenic", "every interface is clean and at 0 K; the search lets the outer 3 to 4 Å of each crystal mix, which for a reactive metal can take up most or all of the contact, as that may be only 11 Å thick", "the search is short and can miss the lowest arrangement, and the barriers have no image lowering or band bending", "the k-mesh is shifted to leave out the zone's centre, so states at a band's very edge aren't sampled; a negative barrier means that the Fermi level lies in the band, and its size is rough", "VASP supplied the band edges' small steps from the k-mesh to the true extrema, and the spin–orbit shift", "the two mixed elements' chemical potentials differ as the energies of formation of InAs and AlAs do, or as nearly as the contact allows", "InAlAs₂ is an ordered crystal, which stands for the alloy with equal parts"], "caution": "Some of these results are doubtful; see the notes after them.", "electron_barrier_eV": 0.49, "hole_barrier_eV": 0.87, "hse06_band_gap_eV": 1.36, "interface_energy_J_per_m2": 0.59, "interface_energy_with_no_reservoir_J_per_m2": 1.46, "values_are": "means over the cells", "cells_without_a_result": 0, "barrier_standard_error_eV": 0.22, "barrier_standard_error_is": "from the difference between a cell's two interfaces", "chemical_potentials_against_the_elements_eV": {"In": -0.37, "Al": -0.85, "As": -0.37, "La": -2.51, "Pt": -0.5}, "cells": [{"contact_face": "(11-20)", "contact_strains_percent": [5.8, -1.1], "area_angstrom2": 86.3, "formula": "Al19As38In20La15Pt57", "electron_barrier_eV": 0.49, "hole_barrier_eV": 0.87, "interface_energy_J_per_m2": 0.59, "rough_electron_barriers_at_the_semiconductors_upper_and_lower_faces_from_the_field_in_its_middle_eV": [0.7, 0.27], "depth_of_the_deepest_atom_whose_bonding_differs_from_the_bulks_angstrom": 4.6, "k_mesh": [4, 4, 1], "largest_force_eV_per_angstrom": 0.06, "relaxation_settled": true, "thickest_mixed_layer_angstrom": 4.5, "contact_atoms": 72, "contact_atoms_over_3.6_angstrom_from_the_semiconductors": 41, "structure_from_the_learned_potential": {"lattice_angstrom": [[4.156, 8.311, 0.0], [-8.311, 4.156, 0.0], [-1.415, 1.157, 38.311]], "species": ["Pt", "Pt", "Pt", "Pt", "Pt", "Pt", "La", "La", "Pt", "Pt", "Pt", "Pt", "La", "La", "Pt", "Pt", "Pt", "Pt", "Pt", "As", "As", "As", "In", "In", "Pt", "La", "In", "La", "In", "As", "As", "As", "As", "As", "In", "Al", "Al", "Al", "Al", "Al", "As", "As", "As", "As", "As", "In", "In", "In", "In", "In", "As", "As", "As", "As", "As", "Al", "Al", "Al", "Al", "Al", "As", "As", "As", "As", "As", "In", "In", "In", "In", "In", "As", "As", "As", "As", "As", "Al", "Al", "Al", "Al", "Al", "As", "As", "As", "As", "As", "In", "In", "In", "In", "In", "Pt", "As", "As", "As", "Pt", "Al", "Pt", "As", "La", "Al", "Al", "Al", "Pt", "Pt", "Pt", "La", "Pt", "La", "Pt", "Pt", "Pt", "Pt", "As", "Pt", "Pt", "La", "Pt", "Pt", "La", "Pt", "Pt", "Pt", "Pt", "Pt", "Pt", "La", "La", "Pt", "Pt", "Pt", "Pt", "Pt", "Pt", "Pt", "Pt", "Pt", "Pt", "La", "La", "Pt", "Pt", "Pt", "Pt", "Pt", "Pt", "Pt", "Pt", "Pt", "Pt"], "cartesian_positions_angstrom": [[4.19, 6.666, -16.147], [2.129, 2.504, -16.074], [-1.213, 9.37, -16.009], [-3.275, 5.221, -15.991], [-5.804, 3.87, -16.028], [-3.696, 8.021, -15.992], [-0.528, 3.879, -15.97], [1.493, 8.037, -15.769], [-3.757, 2.788, -14.627], [4.579, 9.096, -14.701], [2.504, 4.874, -14.702], [-1.609, 7.056, -14.571], [-4.823, 5.969, -13.623], [-2.812, 10.178, -13.657], [-1.985, 4.585, -13.34], [0.492, 6.036, -13.277], [-1.623, 1.79, -13.045], [2.731, 7.354, -12.255], [-0.192, 8.829, -12.816], [2.756, 4.872, -12.302], [0.341, 11.347, -12.228], [4.694, 8.91, -12.308], [-1.711, 6.768, -11.755], [1.554, 9.205, -10.622], [-4.207, 7.388, -10.96], [0.057, 3.64, -11.468], [2.106, 6.265, -9.819], [-5.988, 4.241, -9.907], [-2.219, 9.39, -10.488], [-3.713, 6.253, -8.67], [-0.154, 2.022, -8.776], [-0.082, 10.269, -8.707], [-0.396, 6.21, -8.886], [-3.945, 10.502, -8.508], [-6.1, 7.487, -9.004], [-4.059, 4.091, -7.277], [-4.026, 8.369, -7.165], [-0.038, 0.096, -7.182], [-0.111, 4.203, -7.381], [-0.064, 8.206, -7.356], [-6.189, 4.18, -5.954], [-6.263, 8.314, -5.98], [2.01, 8.299, -5.934], [-2.06, 4.142, -5.886], [-2.0, 8.304, -5.846], [-2.078, 10.389, -4.298], [-6.233, 6.233, -4.298], [2.078, 6.233, -4.298], [-2.078, 2.078, -4.298], [-2.078, 6.233, -4.298], [-4.156, 2.078, -2.695], [-4.156, 6.233, -2.695], [-4.156, 10.389, -2.695], [0.0, 2.078, -2.695], [0.0, 6.233, -2.695], [-4.156, 4.156, -1.348], [-4.156, 8.311, -1.348], [0.0, 0.0, -1.348], [0.0, 4.156, -1.348], [0.0, 8.311, -1.348], [-6.233, 4.156, 0.0], [-6.233, 8.311, 0.0], [2.078, 8.311, 0.0], [-2.078, 4.156, 0.0], [-2.078, 8.311, 0.0], [-2.078, 10.389, 1.603], [-6.233, 6.233, 1.603], [2.078, 6.233, 1.603], [-2.078, 2.078, 1.603], [-2.078, 6.233, 1.603], [-4.156, 2.078, 3.206], [-4.156, 6.233, 3.206], [-4.156, 10.389, 3.206], [0.0, 2.078, 3.206], [0.0, 6.233, 3.206], [-4.156, 4.156, 4.554], [-4.156, 8.311, 4.554], [0.0, 0.0, 4.554], [0.0, 4.156, 4.554], [0.0, 8.311, 4.554], [-6.258, 4.008, 5.979], [-6.24, 8.334, 5.863], [2.095, 8.232, 5.96], [-2.065, 4.157, 5.918], [-2.075, 8.409, 5.853], [-6.974, 6.224, 7.251], [-2.185, 6.311, 7.413], [-2.086, 2.081, 7.525], [2.062, 6.134, 7.614], [-0.831, 9.914, 7.742], [-6.156, 3.905, 8.663], [-3.525, 10.221, 8.813], [-4.524, 5.949, 8.809], [-0.796, 7.47, 9.386], [-0.118, 2.471, 9.427], [-6.186, 7.808, 9.746], [1.018, 5.872, 10.066], [-2.417, 2.563, 10.397], [2.875, 7.96, 10.531], [-3.02, 8.381, 10.473], [-4.554, 3.872, 10.572], [-6.752, 5.342, 10.883], [-2.779, 10.938, 11.166], [-4.471, 6.38, 11.312], [-5.152, 9.16, 11.628], [-1.681, 5.4, 11.686], [0.772, 3.594, 11.872], [-0.236, 9.168, 12.109], [-7.959, 4.827, 12.885], [-5.298, 4.009, 12.936], [1.1, 6.231, 12.842], [-3.005, 8.173, 12.949], [-1.218, 2.445, 12.996], [-3.41, 5.721, 14.171], [-3.157, 2.942, 14.3], [-4.252, 10.743, 14.374], [-0.94, 7.145, 14.37], [1.594, 8.465, 14.274], [-6.056, 7.048, 14.42], [-0.588, 4.417, 14.413], [-1.414, 9.935, 14.549], [1.188, 6.06, 15.593], [-0.849, 1.853, 15.527], [-3.05, 8.049, 15.73], [-5.12, 4.075, 15.683], [-2.083, 4.998, 16.998], [0.108, 9.176, 17.03], [-4.781, 6.409, 17.086], [-2.692, 10.57, 17.055], [-5.125, 9.159, 17.043], [-7.199, 5.037, 17.04], [0.729, 3.667, 16.972], [2.863, 7.809, 16.971], [-3.046, 8.162, 18.392], [-5.129, 3.969, 18.35], [1.095, 6.104, 18.276], [-1.023, 1.928, 18.254], [-6.181, 7.09, 19.654], [-4.071, 11.27, 19.63], [-0.637, 4.343, 19.596], [1.409, 8.517, 19.691], [-0.967, 7.095, 19.655], [-3.047, 2.959, 19.658], [-3.372, 5.708, 19.702], [-1.252, 9.848, 19.748], [1.101, 6.047, 20.946], [-0.981, 1.932, 20.947], [-3.011, 8.127, 21.032], [-5.101, 3.981, 21.011]]}, "structure_relaxed_in_r2scan": {"lattice_angstrom": [[4.156, 8.311, 0.0], [-8.311, 4.156, 0.0], [-1.449, 1.201, 38.42]], "species": ["Pt", "Pt", "Pt", "Pt", "Pt", "Pt", "La", "La", "Pt", "Pt", "Pt", "Pt", "La", "La", "Pt", "Pt", "Pt", "Pt", "Pt", "As", "As", "As", "In", "In", "Pt", "La", "In", "La", "In", "As", "As", "As", "As", "As", "In", "Al", "Al", "Al", "Al", "Al", "As", "As", "As", "As", "As", "In", "In", "In", "In", "In", "As", "As", "As", "As", "As", "Al", "Al", "Al", "Al", "Al", "As", "As", "As", "As", "As", "In", "In", "In", "In", "In", "As", "As", "As", "As", "As", "Al", "Al", "Al", "Al", "Al", "As", "As", "As", "As", "As", "In", "In", "In", "In", "In", "Pt", "As", "As", "As", "Pt", "Al", "Pt", "As", "La", "Al", "Al", "Al", "Pt", "Pt", "Pt", "La", "Pt", "La", "Pt", "Pt", "Pt", "Pt", "As", "Pt", "Pt", "La", "Pt", "Pt", "La", "Pt", "Pt", "Pt", "Pt", "Pt", "Pt", "La", "La", "Pt", "Pt", "Pt", "Pt", "Pt", "Pt", "Pt", "Pt", "Pt", "Pt", "La", "La", "Pt", "Pt", "Pt", "Pt", "Pt", "Pt", "Pt", "Pt", "Pt", "Pt"], "cartesian_positions_angstrom": [[4.256, 6.612, -16.219], [2.199, 2.451, -16.201], [-1.185, 9.332, -16.076], [-3.281, 5.196, -16.042], [-5.777, 3.831, -16.056], [-3.657, 7.988, -16.03], [-0.513, 3.797, -16.001], [1.553, 8.013, -15.836], [-3.721, 2.736, -14.704], [4.605, 9.06, -14.754], [2.546, 4.828, -14.752], [-1.526, 7.0, -14.655], [-4.886, 5.975, -13.692], [-2.787, 10.125, -13.705], [-2.006, 4.616, -13.373], [0.531, 5.998, -13.23], [-1.59, 1.784, -13.105], [2.789, 7.306, -12.173], [-0.104, 8.796, -12.915], [2.706, 4.85, -12.362], [0.417, 11.324, -12.281], [4.662, 8.938, -12.357], [-1.723, 6.862, -11.856], [1.548, 9.225, -10.605], [-4.237, 7.386, -11.036], [-0.082, 3.694, -11.402], [2.091, 6.323, -9.744], [-6.049, 4.224, -9.977], [-2.306, 9.442, -10.498], [-3.785, 6.246, -8.707], [-0.136, 2.011, -8.749], [-0.106, 10.289, -8.694], [-0.396, 6.214, -8.821], [-3.957, 10.485, -8.426], [-6.107, 7.539, -9.083], [-4.07, 4.076, -7.278], [-4.053, 8.338, -7.167], [-0.019, 0.081, -7.143], [-0.093, 4.187, -7.36], [-0.078, 8.233, -7.345], [-6.177, 4.179, -5.92], [-6.265, 8.318, -5.948], [2.005, 8.31, -5.923], [-2.066, 4.149, -5.89], [-2.025, 8.3, -5.839], [-2.078, 10.389, -4.298], [-6.233, 6.233, -4.298], [2.078, 6.233, -4.298], [-2.078, 2.078, -4.298], [-2.078, 6.233, -4.298], [-4.156, 2.078, -2.695], [-4.156, 6.233, -2.695], [-4.156, 10.389, -2.695], [0.0, 2.078, -2.695], [0.0, 6.233, -2.695], [-4.156, 4.156, -1.348], [-4.156, 8.311, -1.348], [0.0, 0.0, -1.348], [0.0, 4.156, -1.348], [0.0, 8.311, -1.348], [-6.233, 4.156, 0.0], [-6.233, 8.311, 0.0], [2.078, 8.311, 0.0], [-2.078, 4.156, 0.0], [-2.078, 8.311, 0.0], [-2.078, 10.389, 1.603], [-6.233, 6.233, 1.603], [2.078, 6.233, 1.603], [-2.078, 2.078, 1.603], [-2.078, 6.233, 1.603], [-4.156, 2.078, 3.206], [-4.156, 6.233, 3.206], [-4.156, 10.389, 3.206], [0.0, 2.078, 3.206], [0.0, 6.233, 3.206], [-4.156, 4.156, 4.554], [-4.156, 8.311, 4.554], [0.0, 0.0, 4.554], [0.0, 4.156, 4.554], [0.0, 8.311, 4.554], [-6.265, 4.003, 5.942], [-6.236, 8.338, 5.853], [2.098, 8.24, 5.959], [-2.059, 4.188, 5.902], [-2.071, 8.445, 5.848], [-6.955, 6.226, 7.24], [-2.212, 6.346, 7.394], [-2.054, 2.113, 7.503], [2.105, 6.133, 7.626], [-0.756, 9.83, 7.822], [-6.075, 3.869, 8.59], [-3.54, 10.265, 8.826], [-4.527, 5.939, 8.751], [-0.846, 7.453, 9.418], [-0.097, 2.512, 9.414], [-6.161, 7.837, 9.746], [1.003, 5.888, 10.051], [-2.474, 2.563, 10.325], [2.824, 7.971, 10.622], [-3.015, 8.409, 10.508], [-4.552, 3.899, 10.539], [-6.761, 5.358, 10.819], [-2.772, 11.03, 11.121], [-4.507, 6.405, 11.255], [-5.108, 9.21, 11.596], [-1.711, 5.334, 11.76], [0.814, 3.595, 11.879], [-0.226, 9.164, 12.122], [-7.86, 4.789, 12.89], [-5.227, 4.011, 12.92], [1.084, 6.23, 12.852], [-3.043, 8.081, 12.974], [-1.135, 2.372, 13.122], [-3.378, 5.676, 14.288], [-3.162, 2.913, 14.3], [-4.311, 10.687, 14.368], [-0.945, 7.16, 14.382], [1.532, 8.457, 14.385], [-6.076, 7.019, 14.458], [-0.585, 4.434, 14.424], [-1.447, 9.922, 14.523], [1.175, 6.042, 15.619], [-0.873, 1.869, 15.59], [-3.065, 8.031, 15.742], [-5.164, 4.054, 15.676], [-2.104, 4.913, 17.046], [0.055, 9.134, 17.07], [-4.791, 6.383, 17.088], [-2.727, 10.568, 17.043], [-5.138, 9.132, 17.056], [-7.22, 5.013, 17.064], [0.728, 3.652, 17.016], [2.85, 7.793, 16.999], [-3.051, 8.183, 18.421], [-5.149, 3.928, 18.377], [1.102, 6.1, 18.322], [-1.026, 1.904, 18.316], [-6.17, 7.066, 19.663], [-4.076, 11.223, 19.653], [-0.636, 4.347, 19.656], [1.406, 8.514, 19.735], [-0.978, 7.095, 19.707], [-3.052, 2.969, 19.698], [-3.374, 5.709, 19.74], [-1.247, 9.847, 19.813], [1.086, 6.064, 21.004], [-0.998, 1.933, 21.001], [-3.04, 8.125, 21.063], [-5.113, 4.006, 21.048]]}}], "notes_on_the_results": {"notes": ["in its cell the two crystals have mixed, so the interface isn't abrupt: the barrier there is that of the mixed layer found, and not of the contact's own crystal and face, and the interface energy includes the heat of that reaction, as far as this thin cell and short search let it go", "the search could add or remove atoms at the chemical potentials given, as if from a reservoir, and the interface energy includes what that gained; had the two crystals been their only source, with pure elements left over or the alloy's proportions shifted, the same cells would give 1.46 J/m², or less if those elements reacted in turn", "along (001) this ordered alloy is a stack of pure planes, and the search tried only three of each face's four endings, so which parent compound's layer meets the contact, and a surplus of up to a plane, may come from that limit or from only a slight preference"]}, "run_times": ["structure search with the learned potential PET-MAD (149 atoms): 562 s on 16 vCPUs (AMD EPYC).", "r²SCAN relaxation in our DFT code (149 atoms): 307 s on 16 vCPUs (AMD EPYC).", "r²SCAN single point in our DFT code (149 atoms): 895 s on 60 vCPUs (Intel Xeon)."]}